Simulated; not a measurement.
{"material": "amorphous Hf₆₀Ta₄₀ oxide", "family": "amorphous high-κ oxides", "design": {"base": "Hf", "second": "Ta", "second_percent": 40, "third": null, "third_percent": 0, "fourth": null, "fourth_percent": 0, "nitrogen": 0}, "nominal_atomic_percent": {"Hf": 18.75, "O": 68.75, "Ta": 12.5}, "method": "One cell of this glass, which learned potentials quenched from the melt and DFT then relaxed. One cell's values scatter about the glass's. Springs kept the hot anions from pairing. So fast a quench leaves more disorder than a real glass has, and the composition may really crystallise or unmix. VASP then calculated the cells in r²SCAN+rVV10 at one k-point, without spin. A cell counts as relaxed if no force is over 0.15 eV/Å. A learned potential proposes how the ions follow a strain or a field, and directions in which it slides are pinned. That can leave one cell's modulus a fifth too high. The moduli are Voigt's averages, an upper bound. Neighbours are counted within 1.32 times the cation's usual distance to its three nearest anions, and their means are over the cations. The mean bond length averages each kind of bond's median. The formation energy is from the elements' crystals and molecules, whose runs had their own cutoff and k-meshes, with no correction. The electrons' responses are plain r²SCAN's. The spectrum is of independent electrons on a finer mesh, with the empty bands raised by HSE06's shift. Tauc's line is fitted where α is 30,000 to 200,000 per cm, and no gap is given where it ends well below the cells' lowest transitions. The index is at 633 nm, from ε∞ in a finite field, with that spectrum's dispersion.", "check_against_measurements": {"summary": "Against measurements on dense films and bulk glasses of oxides and oxynitrides, this method's mean error, and its root-mean-square error in a change, were: density 1% low and 5% (45 cases); Young's modulus 18% low and 21% (29 cases); index 1% high and 3% (34 cases); dielectric constant κ 3% low and 37% (76 cases); Tauc gap 13% low and 23% (31 cases, and 1 with no value). Over amorphous materials of all sorts, they were 1% high and 2% for 50 bond lengths, and 1% high and 13% for 53 coordination numbers. No formation energy or thermal conductivity was compared.", "properties": {"density": {"bar": "met", "least_change_taken_as_resolved": "12%"}, "Young's modulus": {"bar": "missed, with an error in a change of 21% (23% among films), against a bar of 11% and 64% for predicting no change", "least_change_taken_as_resolved": "26%"}, "refractive index": {"bar": "missed, with an error in a change of 4.1% among films, against a bar of 3.5% and 19% for predicting no change", "least_change_taken_as_resolved": "7%"}, "dielectric constant κ": {"bar": "missed, with an error in a change of 37% (45% among films), against a bar of 15% and 90% for predicting no change", "least_change_taken_as_resolved": "57%"}, "Tauc gap": {"bar": "missed, with an error in a change of 23%, against a bar of 9% and 39% for predicting no change", "least_change_taken_as_resolved": "26%"}, "mean bond length": {"bar": "missed, with an error in a change of 2.7% among films, against a bar of 2% and 22% for predicting no change", "least_change_taken_as_resolved": "4%"}, "mean coordination number": {"bar": "missed, with an error in a change of 13% (15% among films), against a bar of 10% and 69% for predicting no change", "least_change_taken_as_resolved": "17%"}}}, "atoms_in_the_cell": {"Hf": 18, "O": 66, "Ta": 12}, "density_g_per_cm3": 8.668, "youngs_modulus_gpa": 141.727, "mean_coordination": 6.2, "mean_bond_length_angstrom": 2.063, "formation_energy_ev_per_atom": -3.439, "bulk_modulus_gpa": 127.227, "shear_modulus_gpa": 53.916, "failures": [], "structure_from_the_learned_potential": {"cubic_cell_side_angstrom": 10.797, "positions_angstrom": {"Hf": [[6.897, 7.518, 7.92], [8.093, 7.512, 0.091], [4.551, 7.234, 5.413], [8.94, 2.568, 6.683], [0.057, 4.847, 0.26], [1.486, 1.798, 10.584], [4.381, 10.007, 3.49], [1.879, 5.043, 5.359], [6.879, 3.397, 9.239], [1.218, 7.802, 3.378], [3.154, 9.386, 0.478], [8.846, 2.425, 1.372], [0.301, 9.698, 9.375], [1.899, 6.787, 8.389], [3.556, 4.097, 8.856], [5.059, 6.32, 10.795], [9.844, 5.459, 7.521], [10.039, 10.654, 4.504]], "O": [[8.553, 6.177, 3.365], [8.223, 4.294, 8.069], [9.338, 10.227, 8.487], [3.363, 6.055, 9.595], [2.739, 4.132, 3.534], [2.663, 8.951, 2.396], [10.464, 9.119, 2.845], [9.222, 4.516, 5.697], [7.187, 8.968, 9.462], [5.357, 3.258, 4.264], [0.29, 5.732, 9.17], [0.903, 0.788, 4.024], [0.584, 10.678, 0.496], [3.69, 9.314, 5.239], [6.058, 1.404, 10.0], [0.302, 6.083, 3.911], [3.279, 0.62, 0.034], [4.935, 10.344, 1.565], [5.158, 3.529, 7.558], [3.524, 1.051, 3.555], [6.584, 1.668, 2.091], [5.968, 0.225, 4.422], [0.845, 9.075, 4.958], [0.651, 6.198, 6.563], [9.997, 4.059, 2.014], [7.558, 8.815, 4.062], [2.514, 4.991, 7.447], [8.724, 7.086, 7.63], [5.228, 4.332, 10.003], [4.564, 8.224, 10.706], [6.834, 10.632, 7.405], [9.365, 0.677, 2.629], [9.339, 6.072, 0.348], [0.879, 8.6, 7.735], [4.204, 5.608, 1.653], [0.473, 3.613, 4.402], [2.183, 0.145, 6.861], [2.503, 2.376, 8.682], [6.62, 6.805, 1.421], [5.122, 8.046, 3.57], [0.711, 0.822, 8.92], [2.263, 2.715, 5.813], [9.021, 9.571, 5.909], [6.105, 8.469, 6.25], [10.744, 3.335, 7.52], [8.056, 1.849, 8.358], [2.589, 6.959, 4.599], [10.462, 1.162, 6.26], [2.148, 3.855, 10.603], [8.255, 3.152, 3.377], [6.769, 6.459, 9.647], [9.822, 8.722, 10.61], [10.472, 2.765, 0.004], [1.708, 2.452, 1.896], [3.261, 7.75, 7.122], [7.732, 3.453, 0.177], [1.9, 8.488, 9.997], [7.116, 3.061, 5.836], [5.764, 6.077, 7.04], [6.234, 6.029, 4.594], [8.072, 8.897, 1.583], [8.231, 1.009, 5.081], [4.228, 2.886, 1.24], [1.441, 5.69, 1.483], [3.979, 5.142, 5.478], [8.561, 0.536, 0.154]], "Ta": [[7.242, 9.989, 5.66], [5.665, 4.426, 5.937], [9.599, 9.999, 1.348], [2.047, 2.181, 3.772], [2.119, 9.197, 6.35], [9.739, 4.707, 3.818], [5.099, 1.329, 0.817], [1.24, 1.903, 7.237], [6.978, 7.228, 3.274], [7.772, 0.024, 9.123], [2.867, 4.354, 1.668], [6.777, 2.09, 4.023]]}}, "structure_relaxed_by_dft": {"cubic_cell_side_angstrom": 10.725, "positions_angstrom": {"Hf": [[6.84, 7.513, 7.86], [8.015, 7.414, 0.031], [4.569, 7.204, 5.323], [8.903, 2.551, 6.629], [0.085, 4.829, 0.278], [1.455, 1.804, 10.526], [4.3, 9.977, 3.432], [1.889, 4.976, 5.35], [6.827, 3.433, 9.159], [1.273, 7.505, 3.134], [3.174, 9.332, 0.428], [8.777, 2.401, 1.36], [0.258, 9.608, 9.275], [1.914, 6.761, 8.328], [3.577, 4.074, 8.773], [5.031, 6.25, 0.041], [9.802, 5.444, 7.49], [9.9, 10.286, 4.45]], "O": [[8.579, 6.206, 3.332], [8.178, 4.31, 8.017], [9.233, 10.241, 8.491], [3.374, 6.009, 9.531], [2.626, 4.069, 3.539], [2.71, 8.864, 2.333], [10.466, 8.904, 2.701], [9.105, 4.522, 5.677], [7.097, 8.929, 9.407], [5.352, 3.298, 4.177], [0.333, 5.697, 9.122], [0.757, 0.68, 4.025], [0.523, 10.606, 0.487], [3.664, 9.205, 5.143], [5.995, 1.416, 9.908], [0.344, 5.935, 3.996], [3.255, 0.656, 0.042], [4.943, 10.3, 1.519], [5.201, 3.615, 7.534], [3.418, 1.041, 3.541], [6.557, 1.671, 2.053], [5.908, 0.244, 4.375], [0.773, 8.857, 4.856], [0.67, 6.187, 6.53], [9.977, 4.028, 1.997], [7.831, 8.946, 4.054], [2.523, 4.965, 7.38], [8.692, 7.08, 7.716], [5.158, 4.242, 10.064], [4.584, 8.172, 10.594], [6.668, 10.642, 7.407], [9.248, 0.565, 2.633], [9.251, 5.98, 0.279], [0.865, 8.542, 7.662], [4.128, 5.655, 1.733], [0.366, 3.457, 4.42], [2.156, 0.118, 6.717], [2.47, 2.402, 8.669], [6.598, 6.706, 1.409], [5.286, 8.113, 3.532], [0.774, 0.769, 8.861], [2.256, 2.684, 5.769], [8.926, 9.556, 6.102], [6.088, 8.459, 6.173], [10.689, 3.342, 7.459], [8.002, 1.879, 8.315], [2.629, 6.871, 4.459], [10.375, 1.115, 6.31], [2.105, 3.892, 10.615], [8.224, 3.126, 3.345], [6.681, 6.37, 9.54], [9.702, 8.636, 10.507], [10.378, 2.762, 10.674], [1.602, 2.396, 1.888], [3.234, 7.679, 7.01], [7.676, 3.444, 0.191], [1.881, 8.417, 9.933], [7.042, 2.999, 5.81], [5.705, 6.113, 6.964], [6.292, 6.059, 4.548], [8.001, 8.695, 1.638], [8.194, 1.01, 5.061], [4.157, 2.888, 1.361], [1.404, 5.832, 1.57], [3.988, 5.115, 5.417], [8.448, 0.52, 0.201]], "Ta": [[7.177, 10.016, 5.695], [5.715, 4.481, 5.813], [9.549, 9.896, 1.332], [1.864, 2.11, 3.767], [2.057, 9.085, 6.211], [9.64, 4.648, 3.808], [5.057, 1.358, 0.813], [1.223, 1.851, 7.185], [7.104, 7.392, 3.171], [7.642, 0.083, 9.11], [2.866, 4.335, 1.708], [6.729, 2.066, 3.996]]}}, "run_times": ["melt and quench on the learned potential PET-MAD-S 1.6, 5 runs (96 to 99 atoms): 3,881 to 7,581 s each on 4 vCPUs (AMD EPYC, Intel Xeon).", "r²SCAN+rVV10 relaxation in VASP, 6 runs (96 to 99 atoms): 281 to 752 s each on 16 vCPUs (AMD EPYC, Intel Xeon).", "r²SCAN response to a field in VASP, 4 runs (96 to 99 atoms): 1,259 to 1,933 s each on 16 vCPUs (AMD EPYC, Intel Xeon).", "r²SCAN+rVV10 force constants in VASP, 4 runs (96 to 99 atoms): 476 to 726 s each on 16 vCPUs (AMD EPYC, Intel Xeon).", "r²SCAN+rVV10 elastic constants in VASP, 6 runs (96 to 99 atoms): 714 to 1,382 s each on 16 vCPUs (AMD EPYC, Intel Xeon).", "HSE06 levels in VASP, 4 runs (96 to 99 atoms): 204 to 373 s each on 16 vCPUs (AMD EPYC).", "r²SCAN optical spectrum in VASP, 4 runs (96 to 99 atoms): 518 to 882 s each on 16 vCPUs (AMD EPYC, Intel Xeon).", "melt and quench on the learned potential PET-MAD-S 1.6 (with VASP's single points, to correct its pressure) (96 atoms): 6,171 s on 4 vCPUs (AMD EPYC)."]}